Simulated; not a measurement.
{"material": "amorphous N₅₂Si₄₈ at 2.627 g/cm³", "family": "covalent amorphous films", "design": {"base": "Si", "second": "N", "second_percent": 52, "third": null, "third_percent": 0, "fourth": null, "fourth_percent": 0, "packing": 89}, "nominal_atomic_percent": {"N": 52.0, "Si": 48.0}, "method": "One cell of this glass, which learned potentials quenched from the melt and DFT then relaxed. One cell's values scatter about the glass's. Springs hindered gas molecules from forming while it was hot, and where there is Si they also hinder any O from bonding to C or H. The density is an input. So fast a quench leaves far more dangling bonds than a real film has, and the composition may really crystallise or unmix. VASP then calculated the cells in r²SCAN+rVV10 at one k-point, without spin. A cell counts as relaxed if no force is over 0.15 eV/Å. A learned potential proposes how the ions follow a strain or a field, and directions in which it slides are pinned. That can leave one cell's modulus a fifth too high. The moduli are Voigt's averages, an upper bound. Neighbours are counted within 0.4 Å of the sum of their covalent radii but not across four-membered rings, and their means are over the atoms other than hydrogen. The mean bond length averages each kind of bond's median, and leaves out bonds to hydrogen. The formation energy is from the elements' crystals and molecules, whose runs had their own cutoff and k-meshes, with no correction. The electrons' responses are plain r²SCAN's. The spectrum is of independent electrons on a finer mesh, with the empty bands raised by HSE06's shift. The index is at 633 nm, from ε∞ in a finite field, with that spectrum's dispersion. A defect's absorption can pull a cell's index below √ε∞.", "check_against_measurements": {"summary": "Against measurements on deposited films, at their measured densities, this method's mean error, and its root-mean-square error in a change, were: Young's modulus 15% high and 31% (9 cases, and 4 with no value); index 31% high and 76% (10 cases, and 7 with no value); dielectric constant κ 4% low and 23% (13 cases, and 1 with no value). Over amorphous materials of all sorts, they were 1% high and 2% for 50 bond lengths, and 1% high and 13% for 53 coordination numbers. The index did no better than predicting no change. No formation energy or thermal conductivity was compared.", "properties": {"Young's modulus": {"bar": "missed, with an error in a change of 31%, against a bar of 22% and 143% for predicting no change", "least_change_taken_as_resolved": "37%"}, "dielectric constant κ": {"bar": "missed, with an error in a change of 23%, against a bar of 15% and 40% for predicting no change", "least_change_taken_as_resolved": "27%"}, "mean bond length": {"bar": "missed, with an error in a change of 2.7% among films, against a bar of 2% and 22% for predicting no change", "least_change_taken_as_resolved": "4%"}, "mean coordination number": {"bar": "missed, with an error in a change of 13% (15% among films), against a bar of 10% and 69% for predicting no change", "least_change_taken_as_resolved": "17%"}}, "failed": {"refractive index": "an error in a change of 76%, against a bar of 3.5% and 18% for predicting no change"}}, "atoms_in_the_cell": {"N": 52, "Si": 48}, "density_g_per_cm3": 2.627, "youngs_modulus_gpa": 199.387, "mean_coordination": 3.4, "mean_bond_length_angstrom": 1.816, "formation_energy_ev_per_atom": -0.867, "pressure_gpa": -8.679, "bulk_modulus_gpa": 115.784, "shear_modulus_gpa": 82.188, "failures": [], "structure_from_the_learned_potential": {"cubic_cell_side_angstrom": 10.949, "positions_angstrom": {"N": [[9.11, 5.115, 7.602], [7.02, 0.142, 1.094], [6.611, 8.515, 10.632], [0.34, 0.033, 3.785], [10.783, 3.741, 5.86], [4.895, 4.181, 6.842], [2.567, 8.359, 6.122], [5.58, 10.808, 9.554], [0.283, 8.355, 4.638], [4.875, 9.244, 1.489], [7.033, 2.284, 2.868], [6.417, 5.663, 8.729], [8.935, 4.201, 10.308], [10.637, 2.804, 8.536], [0.367, 5.536, 9.265], [3.232, 6.664, 8.384], [1.315, 1.236, 6.634], [2.523, 9.882, 8.258], [5.479, 2.232, 5.093], [9.091, 9.403, 0.247], [4.426, 0.779, 2.205], [0.395, 8.774, 1.866], [9.231, 0.596, 7.68], [8.895, 7.237, 9.166], [0.733, 6.383, 6.739], [8.925, 7.858, 2.923], [7.837, 9.418, 8.334], [3.881, 1.678, 7.469], [5.115, 8.714, 7.512], [6.508, 0.284, 6.764], [9.362, 6.346, 5.176], [4.728, 6.474, 10.922], [8.281, 2.05, 5.556], [8.84, 1.396, 10.37], [4.536, 4.023, 9.228], [6.446, 3.227, 0.237], [6.926, 4.356, 4.949], [6.488, 10.342, 3.708], [7.221, 2.758, 8.384], [7.885, 5.11, 1.899], [0.712, 8.302, 9.974], [10.876, 9.177, 7.399], [4.859, 8.277, 4.596], [7.044, 6.842, 6.429], [3.763, 10.775, 5.799], [2.076, 3.979, 7.631], [8.82, 9.461, 5.538], [0.397, 0.166, 9.616], [2.694, 9.542, 3.375], [2.331, 10.173, 0.621], [6.28, 7.43, 2.295], [9.915, 6.688, 0.563]], "Si": [[0.763, 2.898, 7.13], [4.934, 1.054, 6.173], [9.226, 9.813, 7.237], [8.987, 5.281, 0.65], [0.942, 9.39, 3.377], [1.331, 0.533, 0.114], [4.698, 5.952, 9.277], [3.488, 10.246, 1.922], [3.463, 9.264, 4.93], [8.139, 8.647, 9.866], [7.14, 9.952, 5.313], [5.581, 7.7, 0.746], [4.645, 3.484, 0.037], [10.023, 4.375, 8.943], [10.493, 1.249, 2.665], [6.054, 4.071, 8.159], [6.168, 10.029, 8.208], [0.88, 9.609, 8.827], [1.695, 5.692, 8.052], [1.651, 8.437, 0.603], [9.55, 8.007, 4.556], [7.067, 2.671, 4.556], [7.774, 2.791, 10.131], [6.227, 0.729, 2.507], [0.88, 8.05, 6.217], [3.408, 8.387, 7.68], [7.626, 5.942, 5.049], [5.688, 8.824, 3.14], [8.757, 0.183, 0.761], [7.836, 1.519, 7.164], [0.194, 0.698, 5.374], [3.563, 2.295, 1.786], [9.897, 2.482, 4.924], [1.175, 2.501, 1.28], [2.756, 0.35, 7.161], [6.626, 3.75, 1.913], [10.265, 5.409, 6.285], [5.183, 4.011, 5.14], [3.4, 5.53, 0.882], [5.968, 8.178, 6.052], [3.667, 3.366, 7.758], [7.634, 6.621, 2.894], [6.026, 10.146, 0.043], [10.059, 1.239, 9.094], [10.534, 6.974, 9.851], [7.881, 6.338, 7.985], [4.447, 4.353, 2.779], [9.773, 8.255, 1.448]]}}, "structure_relaxed_by_dft": {"cubic_cell_side_angstrom": 10.949, "positions_angstrom": {"N": [[9.095, 5.14, 7.591], [7.006, 0.129, 1.115], [6.616, 8.494, 10.78], [0.362, 0.079, 3.697], [10.786, 3.758, 5.884], [4.899, 4.18, 6.825], [2.583, 8.332, 6.125], [5.372, 10.744, 9.662], [0.269, 8.363, 4.631], [4.861, 9.24, 1.555], [7.068, 2.248, 2.892], [6.415, 5.683, 8.729], [8.925, 4.203, 10.303], [10.626, 2.808, 8.528], [0.333, 5.558, 9.24], [3.215, 6.664, 8.389], [1.344, 1.3, 6.634], [2.521, 9.888, 8.27], [5.493, 2.241, 5.103], [9.085, 9.421, 0.238], [4.44, 0.762, 2.252], [0.388, 8.785, 1.856], [9.229, 0.563, 7.688], [8.873, 7.258, 9.175], [0.753, 6.356, 6.716], [8.913, 7.817, 2.887], [7.622, 9.411, 8.429], [3.9, 1.69, 7.479], [5.056, 8.711, 7.537], [6.493, 0.288, 6.755], [9.357, 6.331, 5.154], [4.68, 6.477, 10.94], [8.31, 2.047, 5.587], [8.843, 1.395, 10.357], [4.555, 4.031, 9.232], [6.473, 3.213, 0.25], [6.918, 4.348, 4.938], [6.485, 10.324, 3.761], [7.223, 2.748, 8.393], [7.88, 5.117, 1.895], [0.716, 8.306, 9.978], [0.021, 9.086, 7.378], [4.877, 8.293, 4.652], [7.025, 6.835, 6.42], [3.754, 10.786, 5.82], [2.085, 3.986, 7.662], [8.806, 9.424, 5.429], [0.404, 0.162, 9.604], [2.686, 9.54, 3.409], [2.336, 10.229, 0.643], [6.212, 7.376, 2.372], [9.898, 6.712, 0.544]], "Si": [[0.78, 2.9, 7.132], [4.94, 1.06, 6.18], [9.872, 10.207, 6.612], [8.948, 5.323, 0.611], [0.925, 9.407, 3.362], [1.326, 0.552, 0.107], [4.692, 5.966, 9.294], [3.47, 10.253, 1.963], [3.464, 9.265, 4.963], [8.07, 8.678, 9.844], [7.134, 9.966, 5.41], [5.539, 7.67, 0.809], [4.646, 3.485, 0.053], [10.003, 4.379, 8.93], [10.566, 1.208, 2.533], [6.064, 4.085, 8.149], [6.073, 9.988, 8.344], [0.879, 9.583, 8.825], [1.689, 5.689, 8.064], [1.708, 8.401, 0.619], [9.531, 8.006, 4.517], [7.095, 2.654, 4.578], [7.776, 2.78, 10.133], [6.245, 0.701, 2.548], [0.906, 8.014, 6.199], [3.375, 8.388, 7.699], [7.626, 5.925, 5.067], [5.68, 8.818, 3.183], [8.732, 0.167, 0.74], [7.835, 1.478, 7.185], [0.203, 0.64, 5.37], [3.592, 2.249, 1.741], [9.942, 2.484, 4.943], [1.203, 2.54, 1.198], [2.751, 0.374, 7.185], [6.66, 3.714, 1.929], [10.264, 5.414, 6.282], [5.158, 4.004, 5.115], [3.393, 5.407, 0.886], [5.952, 8.191, 6.125], [3.681, 3.376, 7.772], [7.62, 6.607, 2.895], [5.963, 10.107, 0.116], [10.053, 1.227, 9.077], [10.511, 7.012, 9.831], [7.884, 6.391, 7.992], [4.498, 4.329, 2.686], [9.77, 8.279, 1.422]]}}, "run_times": ["melt and quenches on learned NEPs in LAMMPS, and an anneal on PET-MAD-S 1.6, 6 runs (100 atoms): 4,340 to 5,564 s each on 4 vCPUs (AMD EPYC).", "r²SCAN+rVV10 relaxation in VASP, 6 runs (100 atoms): 326 to 2,060 s each on 16 vCPUs (AMD EPYC, Intel Xeon).", "r²SCAN response to a field in VASP, 4 runs (100 atoms): 1,260 to 2,058 s each on 16 vCPUs (AMD EPYC, Intel Xeon).", "r²SCAN response to a field in VASP (again, by damped steps, as the Born charges had missed their sum rule), 3 runs (100 atoms): 4,617 to 8,484 s each on 16 vCPUs (AMD EPYC).", "r²SCAN+rVV10 force constants in VASP, 4 runs (100 atoms): 563 to 884 s each on 16 vCPUs (AMD EPYC, Intel Xeon).", "r²SCAN+rVV10 elastic constants in VASP, 6 runs (100 atoms): 1,132 to 1,371 s each on 16 vCPUs (AMD EPYC).", "HSE06 levels in VASP, 4 runs (100 atoms): 91 to 135 s each on 16 vCPUs (AMD EPYC).", "r²SCAN optical spectrum in VASP, 4 runs (100 atoms): 385 to 462 s each on 16 vCPUs (AMD EPYC)."]}